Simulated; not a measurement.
{"formula": "Nb2Al", "space_group": "P4_2/mnm", "property": "surface energy and work function", "of": {"face": "(1 1 0)", "terminations": ["half a plane of Al, with Nb at 0.10 Å beneath it as cut", "half a plane of Al, with Nb6Al2 at 1.37 Å beneath it as cut"]}, "method": {"name": "r²SCAN on a slab", "program": "dft", "known_error": "In our r²SCAN tests, work functions were 0.2 eV too low on average and up to 0.7 (37 faces of 16 crystals), and five elements' mean surface energies within 21% of measurement; compounds' are untested."}, "notes": ["The surface stress is rough: in our test on one face of a metal, it went from 0.8 to 1.9 N/m with the mesh and the thickness.", "The cut leaves half of one plane on each side, and a face that ends in a whole plane can have very different values.", "The slab's two sides differ, so its energy and stress are their means, and any pair of numbers is in the order of the terminations.", "The slab is bare and stoichiometric. A learned potential (PET-OMat) chose its cut and starting positions, from which r²SCAN relaxed it, with its middle held. A reconstruction may have been missed, and no other thickness was tried."], "values": {"mean_surface_energy_J_per_m2": 2.29, "work_function_eV": [4.22, 4.25], "mean_tensile_surface_stress_averaged_over_directions_N_per_m": 1.7, "outer_atoms_move_out_from_slab_middle_A": [{"Al": -0.06}, {"Al": -0.13}]}, "structure": {"cell": {"a": 9.968, "c": 5.16}, "sites": [["Nb", "4f", 0.3961, 0.3961, 0], ["Nb", "8i", 0.1273, 0.465, 0], ["Nb", "8j", 0.1814, 0.1814, 0.2528], ["Al", "2a", 0, 0, 0], ["Al", "8i", 0.0669, 0.739, 0]], "relaxed_in": "r²SCAN", "starting_structure": "a calculated one from the Materials Project", "slab": {"atoms": 60, "thickness_A": 14.1, "surface_cell": {"a": 5.16, "b": 14.1, "gamma": 90.0}}}, "ground_state": {"method": "r²SCAN", "program": "dft", "energy_above_hull_meV_per_atom": 0, "magnetic_order": "none"}, "notes_on_the_results": {"notes": ["The cut breaks 26.1 Nb–Nb (2.77 to 3.21 Å), 24.7 Nb–Al (2.80 to 3.04 Å) and 5.5 Al–Al (2.69 to 2.74 Å) bonds per nm², for the two new faces together.", "Another cut of this face gives 2.28 J/m², as the mean of its two sides."]}, "run_times": {"this_property": ["The learned potential PET-OMat, first guess at the structure, which DFT may not use (30 atoms): 9 s on 4 vCPUs (AMD EPYC).", "The learned potential PET-OMat, screening and relaxations of candidate slabs, 4 runs: from 36 s (at most 112 atoms, 1 face) to 1.8 min (at most 200 atoms, 4 faces) on 16 vCPUs (AMD EPYC), summing to 4.7 min.", "r²SCAN relaxation in a fixed cell, 5 runs (60 atoms, cell with vacuum): from 58 s (16 k-points, 6 steps) to 2.0 min (21 k-points, 7 steps) on 16 vCPUs (AMD EPYC), summing to 7.9 min.", "r²SCAN single point, 8 runs: from 29 s (30 atoms, 468 k-points) to 2.4 min (60 atoms, 66 k-points, cell with vacuum) on 16 vCPUs (AMD EPYC), summing to 9.8 min.", "Together these used 6.0 vCPU-hours.", "These runs were for 5 cuts of its faces together."]}}